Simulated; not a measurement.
{"formula": "NiAsF", "space_group": "P2_1", "property": "band gap", "method": {"name": "HSE06, without phonons or spin–orbit coupling", "program": "dft", "known_error": "In our tests on 44 magnetic insulators of 3d metals, HSE06 missed the measured gap, mostly an edge of absorption, by 0.7 eV on average, and was usually too wide."}, "notes": ["Whether the gap is direct is judged in the zone of the magnetic cell, which is twice as large as the crystal's primitive cell and folds its bands.", "HSE06 can hold up moments and open a false gap in a compound that is really a metal, as many with one d electron or a mixed valence are.", "The remaining notes are on the crystal's structure and ground state.", "r²SCAN can choose the wrong magnetic order, or give one to a crystal that really has none."], "caution": "The crystal's structure or ground state is in some doubt; see the notes after the results.", "structure": {"cell": {"a": 3.45, "b": 4.258, "c": 5.875, "beta": 93.43}, "sites": [["Ni", "2a", 0.2276, 0, 0.2961], ["As", "2a", 0.298, 0.699, 0.9623], ["F", "2a", 0.2489, 0.3188, 0.5391]], "relaxed_in": "r²SCAN", "starting_structure": "a calculated one from the Open Quantum Materials Database"}, "values": {"band_gap_eV": 0.69, "gap_type": "indirect", "least_direct_gap_eV": 1.06}, "ground_state": {"method": "r²SCAN", "program": "dft", "energy_above_hull_meV_per_atom": 349, "band_gap_eV": 0.4, "magnetic_order": "antiferromagnetic"}, "notes_on_the_results": {"notes": ["The remaining notes are on the crystal's structure and ground state.", "The crystal's relaxation began in space group Pmn2_1 with 6 atoms in the primitive cell, and didn't keep that symmetry.", "Against the structure on which the magnetic orders were first compared, the lowest one's relaxation strains the crystal by up to 5.2% and shifts atoms by up to 0.16 Å."]}, "run_times": {"this_property": ["HSE06 single point with band energies, 2 runs (12 atoms, 48 k-points, bands at 9 k-points, spin-polarised): 29 to 35 s each on 16 vCPUs (AMD EPYC).", "PBEsol+U single point, 2 runs (12 atoms, 20 k-points, spin-polarised): 15 to 22 s each on 4 vCPUs (Intel Xeon).", "PBEsol+U search for the lowest filling of the orbitals (12 atoms, 20 k-points, spin-polarised, light settings): 34 s on 4 vCPUs (Intel Xeon).", "Together these used 22 vCPU-minutes."]}}